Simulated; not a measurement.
{"formula": "Ca3Sn2S7", "space_group": "P6_3", "property": "Mössbauer parameters", "of": {"nucleus": "119Sn"}, "method": {"name": "r²SCAN+rVV10", "program": "dft", "known_error": "In our tests its isomer shifts missed 27 measured ones by 0.12 mm/s on average, and its splittings were typically a quarter off, and too large for tin(II)."}, "notes": ["The parameters are for atoms at rest. Velocities are for the γ ray of 23.87 keV. The splitting has the sign of eQVzz, for the excited level's tabulated quadrupole moment Q of −132 mb (Stone, IAEA, INDC(NDS)-0833, 2021). A site's number counts its element's sites in the structure's order.", "The isomer shift is against CaSnO₃ or SnO₂, from the density at the nucleus by a straight line that is fitted to the measured shifts of 27 sites. How well it ranks similar crystals hasn't been tested.", "Spin–orbit coupling is left out, which can move the gradients at and beside Sn. In our tests it moved some heavy elements' by next to nothing, and Bi's in Bi₂Se₃ by over half.", "The remaining notes are on the crystal's structure and ground state.", "The gap in r²SCAN+rVV10 is typically 20 to 30% too narrow, by our tests."], "values": {"sites": {"Sn1": {"isomer_shift_mm_per_s": 1.08, "quadrupole_splitting_mm_per_s": 0.16, "Vzz_1e21_V_per_m2": -1.88, "asymmetry": 0, "Vzz_axis": "along c"}, "Sn2": {"isomer_shift_mm_per_s": 1.25, "quadrupole_splitting_mm_per_s": 0.34, "Vzz_1e21_V_per_m2": -4.05, "asymmetry": 0, "Vzz_axis": "along c (towards a neighbouring S)"}}, "mean_isomer_shift_mm_per_s": 1.16}, "structure": {"cell": {"a": 10.52, "c": 6.448}, "sites": [["Ca", "6c", 0.1237, 0.4113, 0], ["Sn", "2a", 0, 0, 0.0167], ["Sn", "2b", "1/3", "2/3", 0.5844], ["S", "2b", "1/3", "2/3", 0.2179], ["S", "6c", 0.057, 0.8449, 0.2652], ["S", "6c", 0.1099, 0.6243, 0.7484]], "relaxed_in": "r²SCAN+rVV10", "starting_structure": "a calculated one from the Open Quantum Materials Database"}, "ground_state": {"method": "r²SCAN+rVV10", "program": "dft", "energy_above_hull_meV_per_atom": 58, "magnetic_order": "none"}, "notes_on_the_results": {"notes": ["By Löwdin's projections, Sn1's valence shell holds 1.14 s and 1.95 p electrons, of which the p orbital along the axis of Vzz holds 0.64 electrons, and the two across it 0.66 each on average; Sn2's valence shell holds 1.13 s and 1.97 p electrons, of which the p orbital along the axis of Vzz holds 0.67 electrons, and the two across it 0.65 each on average. These counts move charge from anions to cations, so they compare only between sites with like neighbours, and to about 0.03 electron. In our tests an imbalance of under 0.2 electron followed the gradient poorly. In a few test crystals an s electron was worth about +3.6 mm/s of shift, and a p electron −0.4."]}, "run_times": {"this_property": ["r²SCAN+rVV10 single point with electric field gradients (24 atoms, 96 k-points): 17 s on 16 vCPUs (AMD EPYC).", "r²SCAN+rVV10 single point (24 atoms, 96 k-points): 24 s on 16 vCPUs (AMD EPYC).", "Together these used 11 vCPU-minutes."]}}